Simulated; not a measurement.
{"formula": "Ge(SeO3)2", "space_group": "Pa-3", "property": "point defect", "of": {"defect": "Mn on Ge's site"}, "method": {"name": "HSE06 supercell at one k-point, with the atoms held where r²SCAN left them after a search in PBEsol, and corrected for its size", "program": "VASP 6.6.1, with our DFT code for the band gap and the permittivities, and pydefect 0.10.1 for the correction", "known_error": "Twelve levels of V to Ni in five semiconductors, none an oxide or halide, lay 0.2 eV too near the valence band on average and up to 0.75."}, "notes": ["Where Mn has a partly filled d or f shell, its levels are less sure, since its structures and spins come from semilocal functionals, and a hybrid too can misplace such a shell.", "Only the nearest neighbours are listed, so longer bonds may be left out.", "The remaining notes are on the crystal's structure and ground state.", "The gap in r²SCAN is typically 20 to 30% too narrow, by our tests."], "caution": "Some of these results are doubtful; see the notes after them.", "values": {"host_band_gap_eV": 5.09, "stable_charges": [0, -1, -2], "transition_levels": [{"charges": "0/-1", "above_valence_band_eV": 2.91, "below_conduction_band_eV": 2.18}, {"charges": "-1/-2", "above_valence_band_eV": 4.28, "below_conduction_band_eV": 0.81}]}, "structure": {"cell": {"a": 7.799}, "sites": [["Ge", "4a", 0, 0, 0], ["Se", "8c", 0.3297, 0.3297, 0.3297], ["O", "24d", 0.0279, 0.7384, 0.4699]], "relaxed_in": "r²SCAN", "starting_structure": "a calculated one from the Materials Project"}, "ground_state": {"method": "r²SCAN", "program": "our DFT code", "energy_above_hull_meV_per_atom": 5, "magnetic_order": "none"}, "notes_on_the_results": {"notes": ["Charges from +3 to −3 were calculated, in a supercell of 72 atoms whose images lie 11.0 Å apart. There, at one mean-value k-point, away from Γ, VASP relaxed 36 defect structures with PBEsol, and then, with r²SCAN, the best at each charge that the defect held. A relaxation stops, often at its first step in the second functional, once it is predicted to gain under 4 meV more in the first or 8 meV in the second, and that gain is counted. One that runs out of steps may have up to 50 meV left. The size correction (after Kumagai and Oba) uses a static permittivity of 7.7.", "VASP then ran HSE06 on six of the defect's structures and on the perfect cell, with the atoms held. Those are the states that were stable in r²SCAN or might become so, with any other spin that lay lowest in PBEsol but that neither of the two could hold, and the hybrid hasn't tested any other charge. The valence-band top is the perfect cell's highest level, moved by r²SCAN's step from its k-point to the true top, and the gap of 5.1 eV is HSE06's by our DFT code.", "As the Fermi level rises through the gap, the defect's charge goes from 0 to −1, then −2. (0/−1) lies 2.91 eV above the valence-band top and 2.18 eV below the conduction-band bottom. (−1/−2) lies 4.28 eV above the valence-band top and 0.81 eV below the conduction-band bottom. No positive state was found to be stable in the gap.", "Counting from the valence-band top, the study from r²SCAN's energies, in the same gap, has (0/−1) at 3.53 eV; (−1/−2) at 4.52 eV.", "At a charge of 0, with three unpaired electrons and 96% of the atoms' spin on one Mn, it has 6 O at 1.89 Å, where Ge had 6 O at 1.89 Å. At a charge of −1, with four unpaired electrons and 95% of the atoms' spin on one Mn, it has 6 O at 1.92 to 2.08 Å, where Ge had 6 O at 1.89 Å. At a charge of −2, with five unpaired electrons and 95% of the atoms' spin on one Mn, it has 6 O at 2.08 Å, where Ge had 6 O at 1.89 Å.", "In HSE06 some of the charge is in a band at a charge of +1, so that state is left out.", "These further numbers aren't settled. A state at a charge of +1 isn't counted, since some of the charge is in a band. If it is counted, then by HSE06's own states, at +3, +1, 0, −1 and −2, (+1/0) lies 0.04 eV above the valence-band top. The energy of so spread a hole depends on the cell. At its one k-point, the perfect crystal's highest filled level lies 0.01 eV below the valence-band top, and the hole gains up to 0.14 eV by exchange with itself.", "HSE06 often makes so wide a gap too narrow, by a few tenths of an eV or, in the widest, by over 2 eV, so levels may lie further from one edge or both than is given, and one just inside the true gap may be missed.", "The remaining notes are on the crystal's structure and ground state.", "The crystal lies 5 meV per atom above another structure of this formula, one from the Materials Project in space group P2_1/c."]}, "run_times": {"this_property": ["Our DFT code, r²SCAN single point (36 atoms, 3×3×3 k-mesh): 11 s on 4 vCPUs (AMD EPYC).", "Our DFT code, HSE06 single point with band energies (36 atoms, 3×3×3 k-mesh, bands at 1 k-point): 56 s on 16 vCPUs (AMD EPYC).", "Our DFT code, r²SCAN single point with band energies (36 atoms, 54 k-points, bands at 4 k-points): 21 s on 4 vCPUs (AMD EPYC).", "Our DFT code, r²SCAN DFPT Γ-point phonons, permittivity and Born charges with their ground state (36 atoms, 3×3×3 k-mesh, further k-points of its own for the field's response): 76 s on 16 vCPUs (AMD EPYC).", "pydefect, finite-size charge corrections, 44 runs: 1 to 3 s each on 4 vCPUs, summing to 1.9 min.", "Its runs, timed or not, include those on the perfect crystal, and the semilocal search for the defect's structures."]}}